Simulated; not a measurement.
{"formula": "Rb2SnI6", "space_group": "Fm-3m", "property": "phonon spectrum", "method": {"name": "harmonic phonons by finite displacements in r²SCAN+rVV10", "program": "Our DFT code for the forces and phonopy 4.13 for the interpolation, with our own scripts for the force constants and sums", "known_error": "In our tests of r²SCAN, 11 of 136 crystals with a measured structure had an imaginary mode, and in 7 crystals whose lowest mode was at 20i to 73i cm⁻¹, VASP's lay within 9 cm⁻¹ of it."}, "notes": ["The force constants are from frozen waves at 3 distinct wavevectors, on a superlattice that is at least 16 Å across. The softest waves were calculated again with more k-points.", "The band gap in r²SCAN+rVV10 is too small for Born charges, so the LO–TO splitting is left out near Γ, and the top of each band of modes may be too low. So may the highest frequency, and any gap between the bands may be too wide or not be real.", "The zone's boundary is listed only where a wave doubles the cell.", "The dispersion's lines are in the reciprocal axes of the conventional cell, and run from Γ up to the wave that doubles the primitive cell. A point with * is interpolated, which is least sure for the lowest branches, and can make a real mode imaginary. Without the LO–TO splitting, its longitudinal modes may be too low at ζ = 0, and any interpolated point is less sure.", "A negative frequency is an imaginary one.", "The values leave out spin–orbit coupling.", "The remaining notes are on the crystal's structure and ground state.", "A real form can lie above another if it is made at high pressure or temperature. DFT can also misrank two forms, as r²SCAN puts rutile above anatase, and hcp Co above bcc.", "The ground state's two gaps alone don't show whether spin–orbit coupling has inverted the bands."], "caution": "Some of these results are doubtful; see the notes after them.", "values": {"has_imaginary_modes": true, "most_imaginary_frequency_cm-1": -26, "most_imaginary_at": "Γ", "highest_frequency_cm-1": 183, "optical_frequencies_at_gamma_cm-1": [-26, -26, -26, 37, 37, 37, 38, 38, 38, 47, 47, 47, 74, 74, 74, 84, 84, 84, 97, 97, 132, 166, 166, 166], "frequencies_at_zone_boundary_cm-1": {"X": [-25, 29, 29, 30, 30, 36, 39, 39, 40, 40, 43, 47, 50, 50, 50, 63, 63, 75, 78, 80, 80, 97, 120, 128, 164, 165, 165], "L": [14, 15, 15, 16, 16, 37, 37, 38, 38, 38, 39, 45, 48, 54, 54, 69, 69, 70, 76, 76, 89, 106, 106, 129, 158, 158, 183]}, "dispersion_cm-1": {"(ζ, 0, 0)": {"ζ = 0": [-26, -26, -26, 0, 0, 0, 37, 37, 37, 38, 38, 38, 47, 47, 47, 74, 74, 74, 84, 84, 84, 97, 97, 132, 166, 166, 166], "ζ = 1/2*": [-26, 10, 10, 20, 20, 28, 36, 36, 37, 39, 39, 46, 47, 48, 48, 70, 70, 75, 80, 83, 83, 97, 109, 129, 166, 166, 167], "ζ = 1": [-25, 29, 29, 30, 30, 36, 39, 39, 40, 40, 43, 47, 50, 50, 50, 63, 63, 75, 78, 80, 80, 97, 120, 128, 164, 165, 165]}, "(ζ, ζ, 0)": {"ζ = 0": [-26, -26, -26, 0, 0, 0, 37, 37, 37, 38, 38, 38, 47, 47, 47, 74, 74, 74, 84, 84, 84, 97, 97, 132, 166, 166, 166], "ζ = 1/2*": [7, 12, 14, 17, 28, 35, 36, 36, 39, 40, 40, 45, 45, 49, 54, 69, 70, 71, 75, 82, 84, 106, 106, 128, 158, 166, 175], "ζ = 1": [-25, 29, 29, 30, 30, 36, 39, 39, 40, 40, 43, 47, 50, 50, 50, 63, 63, 75, 78, 80, 80, 97, 120, 128, 164, 165, 165]}, "(ζ, ζ, ζ)": {"ζ = 0": [-26, -26, -26, 0, 0, 0, 37, 37, 37, 38, 38, 38, 47, 47, 47, 74, 74, 74, 84, 84, 84, 97, 97, 132, 166, 166, 166], "ζ = 1/4*": [-18, -17, -17, 12, 12, 30, 36, 36, 38, 38, 38, 44, 44, 50, 50, 72, 72, 73, 80, 80, 86, 102, 102, 130, 162, 162, 175], "ζ = 1/2": [14, 15, 15, 16, 16, 37, 37, 38, 38, 38, 39, 45, 48, 54, 54, 69, 69, 70, 76, 76, 89, 106, 106, 129, 158, 158, 183]}}, "density_of_states": {"bin_width_cm-1": 10, "percent_of_modes": [1, 6, 7, 19, 13, 5, 6, 10, 6, 1, 4, 2, 3, 0, 0, 2, 6, 3, 0], "percent_imaginary": 3.8}, "mean_frequency_cm-1": null, "zero_point_energy_meV_per_atom": null, "vibrational_entropy_J_per_K_mol_atoms": null, "isochoric_heat_capacity_J_per_K_mol_atoms": null}, "structure": {"cell": {"a": 11.505}, "sites": [["Rb", "8c", 0.25, 0.25, 0.25], ["Sn", "4a", 0, 0, 0], ["I", "24e", 0.2489, 0, 0]], "relaxed_in": "r²SCAN+rVV10", "starting_structure": "a measured one from the Crystallography Open Database"}, "ground_state": {"method": "r²SCAN+rVV10", "program": "our DFT code", "energy_above_hull_meV_per_atom": 11, "magnetic_order": "none"}, "notes_on_the_results": {"notes": ["With so small a gap the electrons are smeared by 0.15 eV, as a metal's are, which can put some of them across it.", "There are imaginary modes at 2 of the 3 wavevectors that were calculated. The lowest calculated mode is 26i cm⁻¹ at Γ. It has 100% of its kinetic energy on I. I moves furthest. So the crystal would distort at 0 K, unless zero-point motion prevents it. Heat can make such a structure stable, which harmonic phonons can't show.", "The sums over the modes don't count as values, since they need every mode to be real. With every imaginary mode, which is 3.8% of all, taken as a real one of the same size, the sums over the zone give a mean frequency of 67 cm⁻¹, a zero-point energy of 12.4 meV per atom, and at 298 K an entropy of 59.3 and a heat capacity of 24.6 J/(K·mol of atoms). The lowest gap in the spectrum runs from 54 to 63 cm⁻¹.", "The remaining notes are on the crystal's structure and ground state.", "The crystal lies 11 meV per atom above another structure of this formula, one from Alexandria in space group P2_1/c.", "In r²SCAN+rVV10, a gap as narrow as this crystal's is often half the real one, or less."]}, "run_times": {"this_property": ["Our DFT code, r²SCAN+rVV10 single point, 2 runs (9 atoms): 19 s (6×6×6 k-mesh) and 26 s (8×8×8 k-mesh) on 4 vCPUs (AMD EPYC).", "Our DFT code, r²SCAN+rVV10 single point, 22 runs: from 20 s (9 atoms, 6×6×6 k-mesh) to 1.9 min (18 atoms, 256 k-points) on 16 vCPUs (AMD EPYC), summing to 21 min.", "phonopy, phonon spectrum and thermal properties from given force constants (9 atoms): 2 s on 4 vCPUs (AMD EPYC).", "phonopy, phonon density of states from given force constants (9 atoms): 2 s on 4 vCPUs (AMD EPYC).", "phonopy, phonon dispersion from given force constants (9 atoms): 2 s on 4 vCPUs (AMD EPYC).", "Together these used 5.7 vCPU-hours."]}}